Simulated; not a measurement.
{"material": "Au(001) on WO₃(001) (monoclinic tungsten trioxide structure)", "family": "metal films on oxides and halides", "design": {"metal": "Au(001)", "substrate": "WO3(001)"}, "interface": "Au(001) on WO₃(001) (monoclinic tungsten trioxide structure)", "metal_structure": "fcc", "model": "A clean film on a clean face, at 0 K. It is strained to a common cell with at least six of its atoms to a layer, and never to a smaller one or a multiple of that, even where the two lattices match, so it usually meets the face at many different sites. The work of adhesion is the work to part them, or twice the metal's surface energy if that is less. The contact angle follows from it by the Young–Dupré equation.", "method": "r²SCAN+rVV10 with PAW at 450 eV, in the DFT code. The learned potential PET-MAD searched for the face's reconstruction and the film's placing, and DFT relaxed the lowest that it found, with the ceramic's lower half held and the film's outer layers rigid. There is no dipole correction. Each material's crystal and surface energy, and an insulator's band edges, were calculated once beforehand, and aren't among this design's timed runs.", "check_against_measurements": {"summary": "The work of adhesion was compared with published wetting, mostly read at second hand (Harding 1970, Ogino 1973, Li 1992, Gladkikh 2015, and others). Nearly all is of liquid drops, whose works were divided by 0.78, the median ratio of the liquids' measured tensions to the calculated surface energies. On 46 pairs, changes were 0.73 J/m² off, against 0.84 for predicting none, but changes of substrate alone were no better than predicting none, and Fe, Co and Ni on silica came out about 1 J/m² too low. So the least change is supported only for a change of metal. A single contact angle, fitted to all pairs, does better, at 0.60. Pairs that reacted in the laboratory were left out, though some are allowed here, such as Ti on MgO. The angle was not scored, and the height and the barrier are unchecked. Three pairs that were found later, on Y₂O₃ and BaTiO₃, were missed by 0.4 to 0.6 J/m², and leave those figures nearly as they are. Only 16 of the listed crystals were compared, so the rest are unchecked, as are films of Sb, Bi and compounds.", "properties": {"work of adhesion": {"bar": "missed, with an error in a change of 0.73 J/m² where at most 0.45 was allowed, and 73% of signs right where 80% were needed", "least_change_taken_as_resolved": "0.8 J/m²"}}, "failed": {"a work of adhesion's change between two substrates": "an error in a change of 0.68 J/m², against a bar of 0.45 and 0.60 for predicting no change"}}, "warnings": ["A barrier below about 1 eV may be no barrier at all, since r²SCAN's Fermi level stops near its own conduction edge, which lies up to 0.8 eV below HSE06's.", "There is no Hubbard U, and no spin unless the metal is a magnet, so electrons that pass to the oxide's cations are poorly described."], "work_of_adhesion_J_per_m2": 0.5, "work_to_part_J_per_m2": 0.5, "work_to_part_before_sides_relax_J_per_m2": 0.62, "work_to_part_by_PET_MAD_J_per_m2": 0.14, "given_back_as_sides_relax_J_per_m2": {"film": 0.03, "ceramic": 0.08}, "contact_angle_degrees": 130, "metal_surface_energy_J_per_m2": 1.39, "ceramic_surface_energy_mean_of_both_faces_J_per_m2": 0.64, "first_layer_above_highest_ceramic_atom_angstrom": 1.9, "first_layer_to_nearest_ceramic_atom": {"Au–O": {"least_angstrom": 2.26, "mean_angstrom": 2.89, "film_atoms": 13, "film_atoms_near_the_least": 4, "near_means_within_angstrom": 0.35}, "Au–W": {"least_angstrom": 3.75, "mean_angstrom": 4.15, "film_atoms": 13, "film_atoms_near_the_least": 6, "near_means_within_angstrom": 0.35}}, "in_the_top_angstrom_of_a_cell_of_the_bare_face": "2 O", "area_angstrom2": 108.2, "film_principal_strains": [0.0055, -0.0156], "angle_as_laid_between_film_shortest_in_plane_bond_and_face_shortest_repeat_degrees": 11.5, "k_mesh": [3, 3, 1], "electron_barrier_with_HSE06_edges_eV": 0.42, "ceramic_HSE06_gap_on_its_mesh_eV": 3.1, "barrier_range_over_the_middle_atoms_eV": 0.4, "barrier_definition": "The bulk's HSE06 conduction edge, lined up on the electrostatic potential at the slab's middle atoms, less the slab's r²SCAN+rVV10 Fermi level. The range is the span of those atoms' line-ups. That span is between single sites of a thin, relaxed slab, and isn't the mean's error. In 173 test designs the innermost atoms alone moved the mean by at most about 0.25 eV.", "bulk_HSE06_and_r2SCAN_edges_seconds_on_16_CPUs": 1172, "crystals": ["WO₃ is indexed in P21/c, with a = 7.277 Å, b = 7.432 Å, c = 10.402 Å, β = 132.9°, as DFT relaxed it. It started from the Crystallography Open Database's entry 2106382, which PET-MAD relaxed first."], "structure_relaxed_by_PET_MAD": {"cell_angstrom": [[7.277, 7.432, 0.0], [-7.277, 7.432, 0.0], [0.0, 0.0, 35.314]], "elements": ["O", "O", "O", "O", "O", "O", "O", "O", "O", "O", "W", "W", "W", "W", "O", "O", "O", "O", "W", "W", "W", "W", "O", "O", "O", "O", "O", "O", "O", "O", "O", "O", "O", "O", "O", "O", "O", "O", "O", "O", "O", "O", "W", "W", "W", "W", "O", "O", "O", "O", "W", "W", "W", "W", "O", "O", "O", "O", "O", "O", "O", "O", "O", "O", "O", "O", "O", "O", "O", "O", "O", "O", "O", "O", "W", "W", "W", "W", "O", "O", "O", "O", "W", "W", "W", "W", "O", "O", "O", "O", "O", "O", "O", "O", "O", "O", "O", "O", "O", "O", "O", "O", "O", "O", "O", "O", "W", "W", "W", "W", "O", "O", "O", "O", "W", "W", "W", "W", "O", "O", "O", "O", "O", "O", "O", "O", "O", "O", "Au", "Au", "Au", "Au", "Au", "Au", "Au", "Au", "Au", "Au", "Au", "Au", "Au", "Au", "Au", "Au", "Au", "Au", "Au", "Au", "Au", "Au", "Au", "Au", "Au", "Au", "Au", "Au", "Au", "Au", "Au", "Au", "Au", "Au", "Au", "Au", "Au", "Au", "Au", "Au", "Au", "Au", "Au", "Au", "Au", "Au", "Au", "Au", "Au", "Au", "Au", "Au"], "positions_angstrom": [[2.496, 3.862, 5.516], [2.496, 11.294, 5.516], [-1.732, 7.724, 5.5], [5.544, 7.724, 5.5], [-1.263, 13.036, 7.262], [-1.263, 5.604, 7.262], [-6.833, 7.631, 7.166], [0.443, 7.631, 7.166], [0.349, 3.53, 7.195], [0.349, 10.962, 7.195], [-1.361, 11.325, 7.898], [-1.361, 3.893, 7.898], [2.147, 7.356, 7.901], [-5.13, 7.356, 7.901], [-4.841, 9.203, 7.266], [2.436, 9.203, 7.266], [1.993, 5.554, 7.687], [-5.284, 5.554, 7.687], [2.249, 3.606, 7.164], [2.249, 11.038, 7.164], [-1.467, 7.596, 7.158], [5.81, 7.596, 7.158], [4.001, 7.247, 7.718], [-3.275, 7.247, 7.718], [-3.218, 11.347, 7.767], [-3.218, 3.915, 7.767], [-1.582, 9.389, 7.661], [-1.582, 1.956, 7.661], [-1.061, 11.522, 9.584], [-1.061, 4.09, 9.584], [-5.382, 7.621, 9.588], [1.895, 7.621, 9.588], [6.154, 7.292, 9.467], [-1.122, 7.292, 9.467], [1.942, 3.378, 9.484], [1.942, 10.81, 9.484], [2.492, 5.518, 11.187], [-4.784, 5.518, 11.187], [-3.168, 10.898, 11.165], [-3.168, 3.466, 11.165], [-3.206, 7.716, 11.188], [4.07, 7.716, 11.188], [2.287, 7.246, 11.736], [-4.99, 7.246, 11.736], [-1.389, 11.308, 11.767], [-1.389, 3.876, 11.767], [-1.064, 9.367, 11.24], [-1.064, 1.935, 11.24], [-1.672, 13.096, 11.728], [-1.672, 5.664, 11.728], [-1.348, 7.587, 11.164], [5.929, 7.587, 11.164], [2.243, 3.537, 11.184], [2.243, 10.969, 11.184], [0.48, 4.001, 11.773], [0.48, 11.433, 11.773], [0.415, 7.172, 11.783], [-6.862, 7.172, 11.783], [-5.231, 9.245, 11.741], [2.046, 9.245, 11.741], [2.609, 7.055, 13.41], [-4.668, 7.055, 13.41], [-1.644, 10.941, 13.427], [-1.644, 3.508, 13.427], [2.61, 3.924, 13.506], [2.61, 11.356, 13.506], [-1.642, 7.81, 13.523], [5.634, 7.81, 13.523], [-1.13, 13.03, 15.236], [-1.129, 5.6, 15.245], [-6.712, 7.637, 15.149], [0.561, 7.637, 15.153], [0.464, 3.464, 15.157], [0.466, 10.893, 15.162], [-1.317, 11.302, 15.759], [-1.316, 3.87, 15.761], [2.343, 7.274, 15.777], [-4.934, 7.273, 15.779], [-4.684, 9.197, 15.24], [2.593, 9.199, 15.242], [2.067, 5.494, 15.705], [-5.21, 5.494, 15.704], [2.317, 3.557, 15.152], [2.318, 10.99, 15.153], [-1.295, 7.603, 15.182], [5.984, 7.602, 15.18], [4.182, 7.175, 15.775], [-3.096, 7.173, 15.775], [-3.162, 11.34, 15.8], [-3.16, 3.908, 15.8], [-1.488, 9.32, 15.76], [-1.484, 1.888, 15.76], [-0.998, 11.43, 17.48], [-1.003, 4.004, 17.485], [-5.188, 7.547, 17.498], [2.084, 7.557, 17.492], [6.395, 7.213, 17.353], [-0.894, 7.226, 17.38], [1.951, 3.36, 17.356], [1.961, 10.808, 17.379], [2.474, 5.49, 19.242], [-4.815, 5.488, 19.304], [-3.114, 10.998, 19.113], [-3.121, 3.575, 19.15], [-3.05, 7.547, 19.189], [4.225, 7.57, 19.147], [2.417, 7.293, 19.7], [-4.874, 7.302, 19.705], [-1.312, 11.234, 19.704], [-1.297, 3.791, 19.692], [-1.093, 9.292, 19.288], [-1.086, 1.868, 19.232], [-1.44, 13.08, 19.641], [-1.43, 5.638, 19.677], [-1.191, 7.478, 19.048], [6.082, 7.482, 19.017], [2.3, 3.564, 19.022], [2.294, 10.994, 19.049], [0.599, 3.849, 19.781], [0.583, 11.274, 19.802], [0.52, 7.278, 19.818], [-6.773, 7.292, 19.802], [-5.006, 9.272, 19.66], [2.267, 9.268, 19.683], [2.772, 7.135, 21.387], [-4.591, 7.209, 21.414], [-1.651, 11.026, 21.388], [-1.576, 3.509, 21.381], [7.803, 16.542, 23.588], [2.79, 12.51, 23.603], [0.028, 11.958, 23.584], [5.044, 15.962, 23.61], [2.193, 15.494, 23.534], [-0.573, 14.763, 23.526], [-3.362, 14.261, 23.523], [4.428, 18.819, 23.533], [1.64, 18.324, 23.526], [-1.13, 17.599, 23.523], [3.287, 9.695, 23.6], [1.029, 21.127, 23.58], [5.54, 13.148, 23.605], [2.222, 7.944, 25.653], [4.469, 11.385, 25.649], [1.641, 10.821, 25.68], [6.688, 14.829, 25.681], [3.858, 14.263, 25.654], [1.08, 13.703, 25.644], [-1.732, 13.122, 25.612], [6.108, 17.71, 25.659], [3.312, 17.118, 25.629], [0.523, 16.545, 25.593], [-2.264, 15.967, 25.618], [2.779, 19.968, 25.613], [-0.031, 19.38, 25.642], [7.8, 16.546, 27.763], [2.762, 12.544, 27.763], [-0.037, 11.972, 27.763], [5.001, 15.974, 27.763], [2.202, 15.402, 27.763], [-0.596, 14.831, 27.763], [-3.395, 14.259, 27.763], [4.441, 18.833, 27.763], [1.643, 18.261, 27.763], [-1.156, 17.689, 27.763], [3.322, 9.685, 27.763], [1.083, 21.12, 27.763], [5.561, 13.116, 27.763], [2.202, 7.97, 29.814], [4.441, 11.4, 29.814], [1.643, 10.829, 29.814], [6.68, 14.831, 29.814], [3.882, 14.259, 29.814], [1.083, 13.687, 29.814], [-1.716, 13.116, 29.814], [6.121, 17.689, 29.814], [3.322, 17.118, 29.814], [0.523, 16.546, 29.814], [-2.276, 15.974, 29.814], [2.762, 19.976, 29.814], [-0.037, 19.404, 29.814]]}, "structure_relaxed_by_DFT": {"cell_angstrom": [[7.277, 7.432, 0.0], [-7.277, 7.432, 0.0], [0.0, 0.0, 35.314]], "elements": ["O", "O", "O", "O", "O", "O", "O", "O", "O", "O", "W", "W", "W", "W", "O", "O", "O", "O", "W", "W", "W", "W", "O", "O", "O", "O", "O", "O", "O", "O", "O", "O", "O", "O", "O", "O", "O", "O", "O", "O", "O", "O", "W", "W", "W", "W", "O", "O", "O", "O", "W", "W", "W", "W", "O", "O", "O", "O", "O", "O", "O", "O", "O", "O", "O", "O", "O", "O", "O", "O", "O", "O", "O", "O", "W", "W", "W", "W", "O", "O", "O", "O", "W", "W", "W", "W", "O", "O", "O", "O", "O", "O", "O", "O", "O", "O", "O", "O", "O", "O", "O", "O", "O", "O", "O", "O", "W", "W", "W", "W", "O", "O", "O", "O", "W", "W", "W", "W", "O", "O", "O", "O", "O", "O", "O", "O", "O", "O", "Au", "Au", "Au", "Au", "Au", "Au", "Au", "Au", "Au", "Au", "Au", "Au", "Au", "Au", "Au", "Au", "Au", "Au", "Au", "Au", "Au", "Au", "Au", "Au", "Au", "Au", "Au", "Au", "Au", "Au", "Au", "Au", "Au", "Au", "Au", "Au", "Au", "Au", "Au", "Au", "Au", "Au", "Au", "Au", "Au", "Au", "Au", "Au", "Au", "Au", "Au", "Au"], "positions_angstrom": [[2.496, 3.862, 5.516], [2.496, 11.294, 5.516], [-1.732, 7.724, 5.5], [5.544, 7.724, 5.5], [-1.263, 13.036, 7.262], [-1.263, 5.604, 7.262], [-6.833, 7.631, 7.166], [0.443, 7.631, 7.166], [0.349, 3.53, 7.195], [0.349, 10.962, 7.195], [-1.361, 11.325, 7.898], [-1.361, 3.893, 7.898], [2.147, 7.356, 7.901], [-5.13, 7.356, 7.901], [-4.841, 9.203, 7.266], [2.436, 9.203, 7.266], [1.993, 5.554, 7.687], [-5.284, 5.554, 7.687], [2.249, 3.606, 7.164], [2.249, 11.038, 7.164], [-1.467, 7.596, 7.158], [5.81, 7.596, 7.158], [4.001, 7.247, 7.718], [-3.275, 7.247, 7.718], [-3.218, 11.347, 7.767], [-3.218, 3.915, 7.767], [-1.582, 9.389, 7.661], [-1.582, 1.956, 7.661], [-1.061, 11.522, 9.584], [-1.061, 4.09, 9.584], [-5.382, 7.621, 9.588], [1.895, 7.621, 9.588], [6.154, 7.292, 9.467], [-1.122, 7.292, 9.467], [1.942, 3.378, 9.484], [1.942, 10.81, 9.484], [2.492, 5.518, 11.187], [-4.784, 5.518, 11.187], [-3.168, 10.898, 11.165], [-3.168, 3.466, 11.165], [-3.206, 7.716, 11.188], [4.07, 7.716, 11.188], [2.287, 7.246, 11.736], [-4.99, 7.246, 11.736], [-1.389, 11.308, 11.767], [-1.389, 3.876, 11.767], [-1.064, 9.367, 11.24], [-1.064, 1.935, 11.24], [-1.672, 13.096, 11.728], [-1.672, 5.664, 11.728], [-1.348, 7.587, 11.164], [5.929, 7.587, 11.164], [2.243, 3.537, 11.184], [2.243, 10.969, 11.184], [0.48, 4.001, 11.773], [0.48, 11.433, 11.773], [0.415, 7.172, 11.783], [-6.862, 7.172, 11.783], [-5.231, 9.245, 11.741], [2.046, 9.245, 11.741], [2.609, 7.055, 13.41], [-4.668, 7.055, 13.41], [-1.644, 10.941, 13.427], [-1.644, 3.508, 13.427], [2.61, 3.924, 13.506], [2.61, 11.356, 13.506], [-1.642, 7.81, 13.523], [5.634, 7.81, 13.523], [-1.092, 13.036, 15.21], [-1.094, 5.602, 15.207], [-6.719, 7.683, 15.129], [0.558, 7.682, 15.127], [0.478, 3.438, 15.145], [0.477, 10.872, 15.142], [-1.292, 11.288, 15.744], [-1.291, 3.855, 15.74], [2.32, 7.292, 15.754], [-4.957, 7.292, 15.753], [-4.647, 9.207, 15.219], [2.629, 9.205, 15.216], [2.037, 5.507, 15.684], [-5.237, 5.507, 15.681], [2.343, 3.571, 15.162], [2.341, 11.002, 15.162], [-1.311, 7.586, 15.186], [5.966, 7.585, 15.186], [4.173, 7.154, 15.756], [-3.103, 7.156, 15.758], [-3.148, 11.388, 15.778], [-3.148, 3.953, 15.782], [-1.517, 9.329, 15.743], [-1.517, 1.896, 15.743], [-0.982, 11.426, 17.46], [-0.969, 3.992, 17.457], [-5.208, 7.582, 17.464], [2.075, 7.585, 17.466], [6.398, 7.23, 17.334], [-0.868, 7.23, 17.323], [1.985, 3.367, 17.34], [1.966, 10.797, 17.328], [2.502, 5.498, 19.194], [-4.762, 5.494, 19.192], [-3.111, 10.961, 19.151], [-3.104, 3.524, 19.086], [-3.042, 7.593, 19.102], [4.235, 7.587, 19.131], [2.417, 7.334, 19.663], [-4.855, 7.331, 19.657], [-1.287, 11.178, 19.686], [-1.295, 3.75, 19.664], [-1.056, 9.284, 19.28], [-1.056, 1.847, 19.294], [-1.454, 13.058, 19.6], [-1.456, 5.63, 19.579], [-1.186, 7.439, 19.0], [6.092, 7.433, 19.014], [2.306, 3.596, 19.015], [2.31, 11.027, 18.998], [0.6, 3.87, 19.776], [0.605, 11.306, 19.762], [0.524, 7.249, 19.776], [-6.748, 7.239, 19.781], [-5.03, 9.27, 19.661], [2.253, 9.278, 19.66], [2.741, 7.148, 21.353], [-4.51, 7.142, 21.347], [-1.564, 11.01, 21.386], [-1.626, 3.605, 21.357], [7.806, 16.53, 23.278], [2.818, 12.46, 23.289], [0.078, 11.956, 23.28], [5.035, 15.982, 23.314], [2.166, 15.593, 23.309], [-0.52, 14.715, 23.212], [-3.274, 14.243, 23.294], [4.336, 18.822, 23.297], [1.588, 18.35, 23.217], [-1.103, 17.462, 23.309], [3.295, 9.663, 23.311], [0.989, 21.114, 23.276], [5.522, 13.188, 23.294], [2.212, 7.936, 25.32], [4.48, 11.386, 25.317], [1.65, 10.806, 25.352], [6.684, 14.837, 25.353], [3.854, 14.256, 25.322], [1.104, 13.684, 25.316], [-1.699, 13.089, 25.306], [6.123, 17.709, 25.321], [3.328, 17.13, 25.345], [0.528, 16.536, 25.344], [-2.274, 15.943, 25.34], [2.753, 19.987, 25.308], [-0.048, 19.388, 25.313], [7.803, 16.54, 27.404], [2.765, 12.538, 27.404], [-0.034, 11.966, 27.404], [5.004, 15.968, 27.404], [2.205, 15.396, 27.404], [-0.594, 14.825, 27.404], [-3.392, 14.253, 27.404], [4.444, 18.827, 27.404], [1.645, 18.255, 27.404], [-1.153, 17.683, 27.404], [3.325, 9.679, 27.404], [1.086, 21.114, 27.404], [5.564, 13.11, 27.404], [2.205, 7.964, 29.454], [4.444, 11.394, 29.454], [1.645, 10.823, 29.454], [6.683, 14.825, 29.454], [3.884, 14.253, 29.454], [1.086, 13.681, 29.454], [-1.713, 13.11, 29.454], [6.123, 17.683, 29.454], [3.325, 17.112, 29.454], [0.526, 16.54, 29.454], [-2.273, 15.968, 29.454], [2.765, 19.97, 29.454], [-0.034, 19.398, 29.454]]}, "run_times": ["search of a film's placings with PET-MAD (180 atoms): 208 s on 16 vCPUs (AMD EPYC).", "r²SCAN+rVV10 relaxation of a slab, 5 runs (52 to 180 atoms): 112 to 2,558 s each on 16 vCPUs (AMD EPYC, Intel Xeon).", "r²SCAN+rVV10 levels of a slab (180 atoms): 195 s on 16 vCPUs (AMD EPYC)."]}